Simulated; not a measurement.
{"formula": "SnBiP", "space_group": "C2/m", "property": "Mössbauer parameters", "of": {"nucleus": "119Sn"}, "method": {"name": "r²SCAN+rVV10", "program": "dft", "known_error": "In our tests its isomer shifts missed 27 measured ones by 0.12 mm/s on average, and its splittings were typically a quarter off, and too large for tin(II)."}, "notes": ["The parameters are for atoms at rest. Velocities are for the γ ray of 23.87 keV. The splitting has the sign of eQVzz, for the excited level's tabulated quadrupole moment Q of −132 mb (Stone, IAEA, INDC(NDS)-0833, 2021).", "The isomer shift is against CaSnO₃ or SnO₂, from the density at the nucleus by a straight line that is fitted to the measured shifts of 27 sites. How well it ranks similar crystals hasn't been tested.", "Spin–orbit coupling is left out, which can move the gradients at and beside Sn and Bi. In our tests it moved some heavy elements' by next to nothing, and Bi's in Bi₂Se₃ by over half."], "values": {"sites": {"Sn": {"isomer_shift_mm_per_s": 2.7, "quadrupole_splitting_mm_per_s": 0.56, "Vzz_1e21_V_per_m2": -6.61, "asymmetry": 0.38, "Vzz_axis": "along c"}}}, "structure": {"cell": {"a": 5.005, "b": 20.691, "c": 3.253, "beta": 106.95}, "sites": [["Sn", "4g", 0, 0.1042, 0], ["Bi", "4h", 0, 0.2991, 0.5], ["P", "4i", 0.3493, 0, 0.1825]], "relaxed_in": "r²SCAN+rVV10", "starting_structure": "a calculated one from the Alexandria database"}, "ground_state": {"method": "r²SCAN+rVV10", "program": "dft", "energy_above_hull_meV_per_atom": 98, "magnetic_order": "none"}, "notes_on_the_results": {"notes": ["By Löwdin's projections, Sn's valence shell holds 1.65 s and 2.31 p electrons, of which the p orbital along the axis of Vzz holds 0.87 electrons, and the two across it 0.72 each on average. These counts move charge from anions to cations, so they compare only between sites with like neighbours, and to about 0.03 electron. In our tests an imbalance of under 0.2 electron followed the gradient poorly. In a few test crystals an s electron was worth about +3.6 mm/s of shift, and a p electron −0.4.", "The remaining notes are on the crystal's structure and ground state.", "The crystal's relaxation began in space group P-1 with 6 atoms in the primitive cell, and ended within 0.03 Å of the higher symmetry of space group C2/m."]}, "run_times": {"this_property": ["r²SCAN+rVV10 single point with electric field gradients, 2 runs (6 atoms): 26 s (1,430 k-points) and 33 s (2,688 k-points) on 16 vCPUs (AMD EPYC).", "r²SCAN+rVV10 single point (6 atoms, 640 k-points): 18 s on 16 vCPUs (AMD EPYC).", "Together these used 21 vCPU-minutes."]}}